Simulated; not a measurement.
{"formula": "Ba3Ho2P4S16", "space_group": "Pbcn", "property": "the gap in a hybrid that is tuned to an exact condition in this crystal", "method": {"name": "an optimally tuned hybrid, starting from the crystal as relaxed in r²SCAN", "program": "Our DFT code; Quantum ESPRESSO 7.5 and the patched development version 8.0dev_s227 for the tuning; Wannier90 4.0.3", "run_in": "an optimally tuned hybrid", "in_general": "It is a PBE-based variant of Wing et al.'s hybrid (arXiv:2012.03278). Exact exchange has a share 1/ε∞ at long range. At short range it is tuned until removing an electron from a valence Wannier function costs its level's depth. Elements beyond Ni bring spin–orbit coupling. On 16 simple solids' measured cells, ours missed measured gaps by 0.13 eV on average, 0.4 at worst, allowing for omitted zero-point motion. Quantum ESPRESSO gives the energies, Wannier90 the function, pydefect the images' term and our DFT code the bands. Our own scripts find the share and the function's level and spread, and take spin–orbit coupling and off-mesh edges from a simpler hybrid.", "caveats": ["With r²SCAN's permittivity in place of a hybrid's, this version's gaps lay 0.1 eV under the published method's on average in 16 solids, and 0.3 eV under at most.", "Our PAW files hold the 4f electrons of Ho in the core, as those of a trivalent ion, so its 4f moments and levels are left out unless a method treats that shell by name."]}, "notes": ["The crystal as relaxed in r²SCAN was calculated, with no atom moved, in a hybrid based on PBE whose share of exact exchange changes smoothly with the distance between electrons, from one value to another, and is half-way at 1.3 Å. That distance, set by a range parameter of 0.2 per bohr, is held fixed. Quantum ESPRESSO and Wannier90 tuned the share, and our DFT code gave the bands.", "The 4f electrons of Ho are held in the core, so this is the gap between the other bands, and any 4f level inside it is missed. The hybrid's stated error wasn't measured on such crystals.", "Our DFT code can't include spin–orbit coupling with that core."], "values": {"band_gap_by_the_optimally_tuned_hybrid_in_eV": 4.25, "excess_of_the_least_direct_gap_over_the_band_gap_by_the_optimally_tuned_hybrid_in_eV": 0.02, "tuned_share_of_exact_exchange_at_short_range_in_%": 35.8, "spread_of_the_Wannier_function_that_it's_tuned_on_in_Å²": 2.16}, "structure": {"cell": {"a": 19.261, "b": 10.336, "c": 12.676}, "sites": [["Ba", "4c", 0, 0.1171, 0.25], ["Ba", "8d", 0.227, 0.2104, 0.6085], ["Ho", "8d", 0.0732, 0.3721, 0.8874], ["P", "8d", 0.1023, 0.4952, 0.1399], ["P", "8d", 0.131, 0.0638, 0.9514], ["S", "8d", 0.0163, 0.388, 0.0988], ["S", "8d", 0.0321, 0.1209, 0.915], ["S", "8d", 0.0683, 0.3207, 0.6701], ["S", "8d", 0.1471, 0.0705, 0.1123], ["S", "8d", 0.15, 0.1142, 0.3939], ["S", "8d", 0.1515, 0.434, 0.2697], ["S", "8d", 0.1669, 0.4951, 0.514], ["S", "8d", 0.1912, 0.2097, 0.8857]], "relaxed_in": "r²SCAN", "starting_structure": "a measured one from the Crystallography Open Database"}, "notes_on_the_results": {"notes": ["At long range the share is 21.1%, the inverse of the electronic permittivity, which by perturbation theory in r²SCAN is 4.74, the mean of the principal values 4.59, 4.74 and 4.89.", "The share at short range was tuned on a Wannier function of the topmost isolated valence bands (44 per formula unit). Of the functions nearest to S, which make up 99% of the levels near the valence top, it had the highest mean level in a first trial. Its centre is at S, and its spread is 2.16 Å².", "In exact theory, taking an electron out of the highest filled level costs just that level's depth. A solid's bands are too spread out to show whether a hybrid obeys this, so it is asked of the function. In a cell of 100 atoms, with 0.28 eV added for the hole's periodic images, taking the electron out cost 0.16 eV more than the depth at a share of 28%, and 0.02 eV more than the depth at a share of 35%. A straight line through those gives the tuned share, 35.8%. An error of a tenth in the images' term would move that by 1.4 points.", "Band gap in the tuned hybrid, without spin–orbit coupling: 4.25 eV, indirect, from Γ to a point near k = (0.02, 0.27, 0.26). At their nearest, the two edges' k-points lie 0.21 Å⁻¹ apart. The least direct gap is 4.27 eV, at a point near k = (0, 0, 0.17). Here k is in the reciprocal axes of the conventional cell."]}, "run_times": {"this_calculation": ["Our DFT code, r²SCAN DFPT permittivity and Born charges with their ground state (100 atoms, 8 k-points, 48-point k-mesh for the field's response in a reduced basis): 29 min on 32 vCPUs (AMD EPYC).", "pydefect, image-charge correction: 2 s on 4 vCPUs (AMD EPYC).", "Our DFT code, PBE-based global hybrid single point with band energies (100 atoms, 2 k-points, bands at 2 k-points): 54 min on 32 vCPUs (AMD EPYC).", "Our DFT code, range-separated hybrid single point (100 atoms, 2 k-points): 11 min on 32 vCPUs (AMD EPYC)."]}}